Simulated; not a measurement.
{"formula": "Sr2SnMoO6", "space_group": "P2_1/c", "property": "relaxed structure and formation energy", "method": {"name": "r²SCAN", "program": "dft", "known_error": "On oxides and halides in our tests, it missed measured formation enthalpies by 0.07 eV per atom and volumes by 1% on average. Its competing phases and elements may have used one too. Put on one zero, their energies agreed within 0.13 meV per atom in nine of ten, but about one magnetic run in fifty ended in another state."}, "notes": ["A learned potential took the relaxation's first steps, and DFT finished it. No distortion of lower symmetry was looked for, except any that an order of spins or orbitals brings, so the crystal may be unstable against one.", "The values with spin–orbit coupling rest on a further run, with no atom moved and the spins started along c. All the others leave it out.", "The hull is built from a list of measured and predicted phases of these elements, in the same method. Most of those were relaxed by a learned potential and then loosely by DFT, which in a few left the potential's cell as it was.", "In our tests the cohesive energies of 22 transition metals missed by 0.4 eV per atom on average, and a compound carries its elements' errors in proportion.", "A label such as O1 counts that element's sites, in the structure's order.", "Through its 9 O, Sr shares faces with 1 Sn and 1 Mo, edges with 6 Sr, 3 Sn and 3 Mo, and corners with 6 Sr. Through its 6 O, Sn shares faces with 2 Sr, edges with 6 Sr, and corners with 6 Mo. Through its 6 O, Mo shares faces with 2 Sr, edges with 6 Sr, and corners with 6 Sn.", "Our list of phases has no other structure of this formula, so none was compared.", "r²SCAN can choose the wrong magnetic order, or give one to a crystal that really has none."], "caution": "Some of these results are doubtful; see the notes after them.", "values": {"formation_energy_eV_per_atom": -2.505, "energy_above_hull_meV_per_atom": 83, "cohesive_energy_eV_per_atom": 5.46, "band_gap_eV": 0.07, "gap_is_direct": true, "least_direct_gap_eV": 0.07, "density_g_per_cm3": 6.17, "volume_Å3_per_atom": 13.08, "magnetic_order": "ferromagnetic", "kind_of_order_is_decided_in_this_method": false, "net_moment_μB_per_formula_unit": 2.0, "formation_energy_with_spin_orbit_eV_per_atom": -2.502, "band_gap_with_spin_orbit_eV": 0.08, "dimensions_of_bonding": 3, "is_polar": false, "nearest_neighbours_Å": {"Mo–O": 2.01, "Sn–O": 2.04, "Sr–O": 2.49}, "neighbours": {"Sr": "9 O at 2.49 to 3.06 Å [3 more O at 3.20 to 3.29 Å]", "Sn": "6 O (2 at 2.04 and 4 at 2.07 Å) [SnO₆ octahedron]", "Mo": "6 O (4 at 2.01 and 2 at 2.10 Å) [MoO₆ octahedron]", "O1": "1 Sn at 2.04 Å, 1 Mo at 2.10 Å (Sn–O–Mo 158°) and 3 Sr (1 at 2.49, 1 at 2.66 and 1 at 3.06 Å)", "O2": "1 Mo at 2.01 Å, 1 Sn at 2.07 Å (Mo–O–Sn 159°) and 3 Sr (1 at 2.55, 1 at 2.73 and 1 at 2.91 Å)", "O3": "1 Mo at 2.01 Å, 1 Sn at 2.07 Å (Mo–O–Sn 160°) and 3 Sr (1 at 2.55, 1 at 2.75 and 1 at 2.88 Å)"}, "shortest_distances_of_other_pairs_Å": {"Sr–Mo": 3.38, "Sr–Sn": 3.38, "Sr–Sr": 3.98}, "lowest_mixture_of_other_formulas": [{"formula": "SrMoO4", "space_group": "I4_1/a", "share_of_atoms": 0.6, "formation_energy_eV_per_atom": -2.772, "structure_is_from": "the Materials Project"}, {"formula": "Sr2SnO4", "space_group": "P4_2/ncm", "share_of_atoms": 0.35, "formation_energy_eV_per_atom": -2.642, "structure_is_from": "the Materials Project"}, {"formula": "Sn", "share_of_atoms": 0.05}], "energy_above_that_mixture_meV_per_atom": 83}, "structure": {"cell": {"a": 5.68, "b": 5.662, "c": 9.911, "beta": 124.86}, "sites": [["Sr", "4e", 0.2544, 0.0223, 0.7501], ["Sn", "2a", 0, 0, 0], ["Mo", "2d", 0.5, 0, 0.5], ["O", "4e", 0.1793, 0.0136, 0.2466], ["O", "4e", 0.2651, 0.7207, 0.037], ["O", "4e", 0.3166, 0.2264, 0.0352]], "relaxed_in": "r²SCAN", "before_relaxation": {"source": "a calculated one from the Alexandria database", "space_group": "P2_1/c", "cell": {"a": 5.755, "b": 5.838, "c": 9.938, "beta": 125.21}, "sites": [["Sr", "4e", 0.2575, 0.0322, 0.7502], ["Sn", "2a", 0, 0, 0], ["Mo", "2d", 0.5, 0, 0.5], ["O", "4e", 0.1828, 0.0197, 0.2533], ["O", "4e", 0.252, 0.7109, 0.0346], ["O", "4e", 0.322, 0.2095, 0.0394]]}}, "notes_on_the_results": {"notes": ["The formation energy is relative to fcc Sr (ferromagnetic in r²SCAN, unlike the real metal; the moments lower that metal by about 8 meV per Sr atom), grey Sn, bcc Mo and O₂ molecules.", "The magnetic order is undecided, since the lowest states are too close to rank with confidence.", "The gap depends on the order: in r²SCAN and on the same k-points, another state, with opposed spins and no net moment, has a gap of 0.39 eV.", "The band gap is direct, at Γ. Both edges of the gap belong to the majority spin.", "Spin–orbit coupling changes the gap by at most a third, and on average narrows the direct gaps by under a third of the least one, so the bands are taken not to be inverted by it.", "Without a U, the gap in r²SCAN of a compound with moments on an open d shell can be several times too narrow."]}, "run_times": {"relaxation_and_ground_state": ["The learned potential PET-MAD, first guess at the structure, which DFT may not use (20 atoms): 14 s on 4 vCPUs (AMD EPYC).", "r²SCAN single point, 2 runs (20 atoms): 19 s (96 k-points, light settings) and 32 s (36 k-points, spin-polarised) on 4 vCPUs (AMD EPYC).", "r²SCAN single point, 14 runs (spin-polarised): from 12 s (20 atoms, 96 k-points, light settings) to 3.1 min (40 atoms, 180 k-points) on 16 vCPUs (AMD EPYC), summing to 8.6 min.", "r²SCAN relaxation (20 atoms, 150 k-points, spin-polarised, 12 steps): 73 s on 16 vCPUs (AMD EPYC).", "r²SCAN single point with band energies, 3 runs (20 atoms, spin-polarised): from 17 s (96 k-points, bands at 16 k-points) to 78 s (360 k-points, bands at 227 k-points) on 16 vCPUs (AMD EPYC), summing to 2.3 min.", "r²SCAN+SOC single point with band energies, 2 runs (20 atoms, 96 k-points): 2.7 min (bands at 16 k-points) and 8.2 min (with a search for the band edges over many further k-points) on 16 vCPUs (AMD EPYC).", "Together these used 6.2 vCPU-hours."]}}